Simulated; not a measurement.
{"material": "amorphous SiO₂/largely crystalline HfO₂ with an oxide layer of 75% Sr and 25% Ho", "family": "dipole layers between amorphous silica and largely crystalline hafnia", "design": {"dopant": "Sr", "codopant": "Ho", "share": 25}, "added_cations_1e14_per_cm2": {"Ho": 1.81, "Sr": 5.44}, "method": "Learned potentials made this structure. NEP89 quenched the two films, and PET-MAD relaxed them, and then, with every mass set to 25 u, melted the middle of the stack at 5000 K, held it at 3200 K for 4.5 ps, cooled it to 1400 K in 9 ps and then to 100 K, and relaxed it. r²SCAN in our DFT code at 500 eV (PAW, Γ point, dipole correction) then relaxed it for up to 12 steps, towards 0.12 eV/Å. Atoms tagged 0 stayed where the potentials put them, and those tagged 2 moved as one body. The undoped stacks' and crystalline oxides' values were calculated beforehand in our DFT code, with the same PAW files. A threshold shift is the vacuum step of a blank, which is the same stack with a layer of HfO₂, less this stack's. The learned potential is poor for open 4f shells, so it melted Y in place of Ho, and only the DFT relaxation tells the two apart. There Ho is trivalent, with its 4f electrons held in the core, so their levels are left out of the gap.", "check_against_measurements": "This method missed its check: for six elements, differences between mean shifts were 0.32 V off, where 0.25 was allowed and predicting no change gives 0.44. That supports a large change's direction, and not its size. The other quantities are unchecked. No measured shift was compared for Ho. Measured with Sr alone, in other stacks: the most negative of five caps of unknown dose (Kirsch et al., Applied Physics Letters, 2008), whose shifts were 0.25 to 0.6 V in size (Sivasubramani et al., VLSI Symposium 2007).", "limits": "There is no silicon channel, gate metal or fixed charge, and the layer was put at the interface by hand. The potentials have no explicit long-range electrostatics. PET-MAD's energies favour large dipoles more than r²SCAN's do, so it probably exaggerates differences between layers. The slab's free faces can set its gap. The melt's height is fixed by an assumed volume for each oxide, which the added thickness mostly repeats.", "note": "This is one small glass. Its step scatters from glass to glass by 0.6 to 1.2 V, depending on the layer, so only the mean of many is a prediction. A state's shares are as our DFT code divides it among the atoms, and another division would give other shares.", "caution": "Some of these results are doubtful; see the notes after them.", "zero_of_the_shifts": "The blank only adds HfO₂ to HfO₂, which should shift nothing, yet its vacuum step lies 0.26 ± 0.05 V from that of the stack with no layer, for an unknown cause. So the zero of these shifts is unsure by about that much, and those from the blank were mostly more negative than the measured ones.", "threshold_shift_of_all_cells_V": {"mean": -0.954, "standard_error": 0.081, "cells": 128, "mean_from_the_stack_with_no_layer": -0.689}, "r2SCAN": {"vacuum_step_hafnia_less_silica_eV": 0.151, "slab_gap_eV": 3.699, "highest_filled_state_shares": {"O": 0.95, "Si": 0.0, "Hf": 0.05, "Sr": 0.0, "Ho": 0.0}, "lowest_empty_state_shares": {"O": 0.7, "Si": 0.22, "Hf": 0.02, "Sr": 0.06, "Ho": 0.01}, "threshold_shift_V": -1.254, "largest_force_left_eV_per_angstrom": 0.114, "dopants": {"Ho": {"effective_coordination_number": 5.43, "oxygen_bond_angstrom": 2.259, "share_of_its_oxygens_on_Si": 0.17, "share_of_its_oxygens_on_Hf": 0.83}, "Sr": {"effective_coordination_number": 6.2, "oxygen_bond_angstrom": 2.608, "share_of_its_oxygens_on_Si": 0.55, "share_of_its_oxygens_on_Hf": 0.67}}, "Si_O_Si_bridges": 41, "oxygens_on_one_Si": 14, "O_O_bonds": 0}, "structure_from_the_learned_potentials": {"cell_angstrom": [10.5, 10.5, 29.0], "elements": "O Si O Si O O Si Si O Si O Si O O O O Si O O O O Si Si O O O Si O O O O O Si O O O O Si O O O O Si O O Si Si Si O O O Si O O Si O O O O O O Si Si O O O O O Si Si Si Si O O O O O Hf O Hf O Hf O O O O Hf O O O Hf O O O Hf Hf O O O O O Hf O O O Hf O O O O O Hf Hf Hf Hf Hf Hf O O Hf O O O O Hf Hf O Hf O O Hf O Hf O O O O Hf Hf Hf O O O O Sr O Sr O O Ho O O Sr O O O O Sr Ho Sr Sr", "tags": "11000111100000111010100001100110101010001001010000001100100111111111110012121112111122121221121111122122122212211212212221221212222211112212121111111111111111111", "positions_angstrom": [[4.842, 1.856, 10.268], [7.024, 0.86, 12.978], [5.775, 4.204, 5.523], [0.482, 7.724, 6.166], [7.397, 4.171, 7.533], [2.798, 3.525, 9.888], [3.429, 9.926, 16.248], [3.012, 8.62, 9.875], [8.011, 5.549, 11.137], [7.151, 4.893, 6.086], [1.87, 5.605, 8.401], [2.647, 4.184, 8.412], [4.549, 8.046, 6.424], [10.038, 4.964, 7.397], [7.384, 2.723, 9.638], [5.803, 6.998, 11.042], [4.971, 6.262, 9.835], [0.224, 9.252, 5.622], [6.672, 10.319, 9.59], [6.677, 8.81, 7.537], [1.342, 4.497, 17.133], [1.114, 0.074, 6.074], [10.056, 5.0, 5.766], [2.691, 8.866, 8.327], [0.391, 0.531, 7.442], [0.494, 6.756, 15.703], [4.196, 3.339, 10.731], [0.072, 7.45, 7.742], [1.223, 1.496, 5.293], [10.179, 5.896, 9.854], [1.004, 8.55, 13.71], [8.544, 4.627, 5.262], [5.385, 0.32, 10.483], [0.797, 4.043, 5.286], [9.612, 3.567, 11.054], [3.434, 2.932, 5.577], [5.805, 0.172, 12.055], [5.918, 7.465, 7.055], [4.088, 4.281, 7.676], [10.306, 6.548, 5.284], [1.878, 8.877, 10.94], [8.363, 1.619, 7.627], [0.286, 5.98, 8.422], [0.955, 4.487, 14.151], [2.669, 10.062, 6.128], [7.389, 7.019, 11.272], [9.507, 0.617, 8.25], [7.537, 9.067, 8.882], [5.611, 6.534, 8.347], [2.092, 7.518, 6.114], [8.942, 9.605, 8.354], [4.738, 3.371, 6.48], [7.978, 1.711, 11.95], [9.592, 1.177, 9.84], [7.131, 2.637, 8.017], [1.788, 3.089, 7.539], [7.948, 8.036, 10.09], [5.706, 2.26, 7.25], [6.842, 6.506, 6.118], [6.057, 6.116, 14.337], [0.61, 0.549, 13.27], [8.638, 2.33, 10.607], [7.517, 6.846, 14.263], [5.02, 4.685, 10.218], [3.956, 3.403, 12.31], [3.592, 7.086, 9.938], [7.432, 8.134, 15.26], [4.231, 9.677, 10.326], [0.913, 10.016, 14.466], [9.611, 5.206, 11.196], [1.808, 2.898, 5.902], [3.081, 8.616, 6.762], [2.217, 5.162, 20.122], [2.065, 8.931, 23.734], [1.246, 2.073, 16.0], [5.565, 8.929, 23.73], [7.914, 10.181, 13.632], [0.303, 0.678, 19.581], [3.852, 3.416, 15.493], [3.816, 2.532, 23.296], [0.258, 9.411, 18.605], [3.767, 1.14, 19.47], [6.321, 1.466, 14.291], [5.584, 5.186, 20.118], [3.818, 4.001, 21.905], [7.317, 4.0, 21.914], [6.927, 10.203, 15.488], [2.074, 6.488, 23.679], [4.444, 2.647, 18.344], [0.315, 4.004, 21.918], [7.315, 2.527, 23.301], [9.059, 3.325, 16.006], [5.462, 0.004, 19.959], [9.065, 6.487, 23.686], [3.952, 6.377, 19.664], [7.133, 9.315, 19.432], [7.185, 5.59, 17.612], [8.562, 7.786, 19.438], [2.402, 7.688, 19.339], [2.069, 3.68, 23.726], [7.319, 1.275, 21.715], [2.112, 6.662, 17.066], [3.824, 6.529, 21.72], [0.308, 1.278, 21.72], [8.694, 5.862, 14.735], [5.568, 5.118, 22.202], [0.313, 9.25, 21.92], [7.318, 6.528, 21.724], [3.336, 0.589, 17.366], [3.814, 9.249, 21.914], [9.063, 3.678, 23.734], [0.48, 7.797, 19.754], [1.36, 6.514, 13.705], [3.817, 7.78, 23.307], [2.766, 2.898, 17.091], [0.315, 7.783, 23.314], [9.065, 5.119, 22.21], [2.147, 10.478, 20.146], [5.567, 1.235, 23.666], [7.316, 7.78, 23.31], [3.814, 1.274, 21.714], [8.93, 10.434, 20.123], [7.318, 9.247, 21.916], [5.567, 6.485, 23.68], [10.255, 4.828, 15.612], [0.314, 2.531, 23.304], [9.048, 5.016, 20.076], [5.566, 10.363, 22.197], [0.317, 6.53, 21.728], [9.063, 8.931, 23.738], [2.064, 10.367, 22.203], [5.563, 3.677, 23.727], [7.375, 6.056, 19.491], [5.796, 7.662, 19.337], [2.92, 6.261, 15.222], [1.896, 2.293, 19.078], [2.064, 1.239, 23.671], [9.064, 10.367, 22.204], [9.822, 1.566, 16.493], [2.068, 5.12, 22.204], [7.866, 1.069, 16.503], [9.062, 1.236, 23.677], [3.806, 5.819, 17.762], [7.085, 9.352, 17.494], [6.51, 3.289, 16.741], [0.287, 6.505, 18.313], [10.157, 9.45, 11.714], [3.051, 6.484, 12.723], [2.523, 10.288, 14.885], [4.218, 5.031, 13.956], [10.403, 6.01, 12.32], [9.943, 2.043, 18.39], [3.73, 8.793, 12.883], [4.926, 9.714, 15.574], [7.749, 7.535, 12.749], [2.977, 8.487, 16.784], [10.361, 10.13, 15.694], [2.102, 2.379, 13.719], [0.479, 4.22, 19.251], [9.299, 8.107, 16.932], [5.526, 7.33, 16.758]]}, "structure_after_r2SCAN": {"cell_angstrom": [10.5, 10.5, 29.0], "elements": "O Si O Si O O Si Si O Si O Si O O O O Si O O O O Si Si O O O Si O O O O O Si O O O O Si O O O O Si O O Si Si Si O O O Si O O Si O O O O O O Si Si O O O O O Si Si Si Si O O O O O Hf O Hf O Hf O O O O Hf O O O Hf O O O Hf Hf O O O O O Hf O O O Hf O O O O O Hf Hf Hf Hf Hf Hf O O Hf O O O O Hf Hf O Hf O O Hf O Hf O O O O Hf Hf Hf O O O O Sr O Sr O O Ho O O Sr O O O O Sr Ho Sr Sr", "tags": "11000111100000111010100001100110101010001001010000001100100111111111110012121112111122121221121111122122122212211212212221221212222211112212121111111111111111111", "positions_angstrom": [[4.837, 1.807, 10.168], [7.09, 0.748, 12.951], [5.775, 4.204, 5.523], [0.482, 7.724, 6.166], [7.397, 4.171, 7.533], [2.816, 3.515, 9.874], [3.634, 9.572, 16.126], [3.03, 8.587, 9.87], [8.04, 5.441, 11.03], [7.151, 4.893, 6.086], [1.87, 5.605, 8.401], [2.647, 4.184, 8.412], [4.549, 8.046, 6.424], [10.038, 4.964, 7.397], [7.383, 2.703, 9.634], [5.847, 6.935, 11.05], [4.991, 6.228, 9.838], [0.224, 9.252, 5.622], [6.691, 10.306, 9.596], [6.677, 8.81, 7.537], [1.562, 4.131, 17.019], [1.114, 0.074, 6.074], [10.056, 5.0, 5.766], [2.691, 8.866, 8.327], [0.391, 0.531, 7.442], [0.711, 6.434, 15.628], [4.232, 3.288, 10.677], [0.072, 7.45, 7.742], [1.223, 1.496, 5.293], [10.186, 5.886, 9.848], [1.154, 8.253, 13.652], [8.544, 4.627, 5.262], [5.388, 0.293, 10.472], [0.797, 4.043, 5.286], [9.654, 3.494, 10.993], [3.434, 2.932, 5.577], [5.797, 0.185, 12.044], [5.918, 7.465, 7.055], [4.088, 4.281, 7.676], [10.306, 6.548, 5.284], [1.895, 8.799, 10.93], [8.363, 1.619, 7.627], [0.286, 5.98, 8.422], [1.121, 4.203, 14.04], [2.669, 10.062, 6.128], [7.446, 6.92, 11.21], [9.507, 0.617, 8.25], [7.537, 9.067, 8.882], [5.611, 6.534, 8.347], [2.092, 7.518, 6.114], [8.942, 9.605, 8.354], [4.738, 3.371, 6.48], [7.991, 1.678, 11.942], [9.595, 1.155, 9.82], [7.131, 2.637, 8.017], [1.788, 3.089, 7.539], [7.949, 7.986, 10.044], [5.706, 2.26, 7.25], [6.842, 6.506, 6.118], [6.248, 5.888, 14.21], [0.747, 0.268, 13.237], [8.643, 2.282, 10.594], [7.721, 6.586, 14.164], [5.049, 4.643, 10.176], [4.051, 3.264, 12.256], [3.624, 7.061, 9.922], [7.666, 7.882, 15.145], [4.264, 9.626, 10.313], [1.094, 9.717, 14.402], [9.647, 5.118, 11.163], [1.808, 2.898, 5.902], [3.081, 8.616, 6.762], [2.458, 4.713, 19.958], [2.301, 8.48, 23.573], [1.458, 1.724, 15.883], [5.802, 8.478, 23.569], [7.983, 9.992, 13.441], [0.548, 0.248, 19.432], [4.026, 3.118, 15.368], [4.052, 2.08, 23.135], [0.497, 8.971, 18.485], [4.006, 0.761, 19.349], [6.492, 1.287, 14.336], [5.82, 4.745, 19.945], [4.054, 3.55, 21.744], [7.554, 3.549, 21.753], [7.113, 9.902, 15.399], [2.31, 6.037, 23.518], [4.689, 2.253, 18.191], [0.551, 3.553, 21.757], [7.551, 2.076, 23.14], [9.264, 3.003, 15.885], [5.693, -0.411, 19.814], [9.301, 6.036, 23.525], [4.202, 5.938, 19.513], [7.361, 8.922, 19.322], [7.415, 5.256, 17.447], [8.798, 7.376, 19.298], [2.573, 7.188, 19.115], [2.305, 3.228, 23.565], [7.556, 0.824, 21.554], [2.324, 6.295, 17.016], [4.06, 6.078, 21.559], [0.544, 0.827, 21.559], [8.89, 5.595, 14.633], [5.804, 4.667, 22.041], [0.549, 8.798, 21.759], [7.554, 6.076, 21.562], [3.541, 0.239, 17.225], [4.05, 8.798, 21.752], [9.3, 3.227, 23.573], [0.645, 7.341, 19.628], [1.54, 6.225, 13.634], [4.053, 7.329, 23.146], [2.994, 2.53, 16.982], [0.551, 7.332, 23.153], [9.302, 4.668, 22.049], [2.398, 10.064, 19.978], [5.803, 0.784, 23.505], [7.552, 7.328, 23.149], [4.051, 0.823, 21.553], [9.169, 10.0, 19.962], [7.554, 8.796, 21.755], [5.803, 6.034, 23.519], [10.454, 4.525, 15.542], [0.55, 2.08, 23.143], [9.273, 4.581, 19.918], [5.803, 9.912, 22.036], [0.554, 6.079, 21.567], [9.3, 8.479, 23.577], [2.3, 9.915, 22.042], [5.799, 3.226, 23.566], [7.613, 5.641, 19.341], [6.03, 7.245, 19.218], [3.11, 5.971, 15.112], [2.144, 1.912, 18.95], [2.3, 0.788, 23.51], [9.3, 9.916, 22.043], [10.035, 1.26, 16.388], [2.305, 4.669, 22.043], [8.097, 0.721, 16.419], [9.298, 0.785, 23.516], [4.056, 5.43, 17.598], [7.269, 9.011, 17.384], [6.689, 2.928, 16.606], [0.449, 6.063, 18.181], [10.153, 9.162, 11.792], [3.218, 6.214, 12.63], [2.714, 9.953, 14.779], [4.405, 4.786, 13.908], [10.48, 5.852, 12.29], [10.197, 1.668, 18.283], [3.885, 8.521, 12.853], [5.124, 9.394, 15.421], [7.94, 7.354, 12.673], [3.227, 8.128, 16.667], [10.536, 9.798, 15.624], [2.292, 2.092, 13.628], [0.706, 3.798, 19.117], [9.505, 7.759, 16.823], [5.758, 7.009, 16.666]]}, "notes_on_the_results": {"known_limit": "Where our DFT code holds a lanthanide's 4f shell in the core, it uses pslibrary's PAW files with an added f projector. That projector was set by agreement with VASP, so a repeat in VASP isn't wholly independent. "}, "run_times": ["melt and quench of 2 cells with the learned potential PET-MAD, 64 runs (161 atoms): 2,515 to 6,656 s each on 4 vCPUs (AMD EPYC, Intel Xeon).", "r²SCAN relaxation in our DFT code, 128 runs (161 atoms): 128 to 1,848 s each on 16 vCPUs (AMD EPYC, Intel Xeon).", "HSE06 single point in our DFT code, 4 runs (161 atoms): 502 to 836 s each on 16 vCPUs (AMD EPYC, Intel Xeon)."]}